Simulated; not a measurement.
{"formula": "SrCaPtAu", "space_group": "Amm2", "property": "relaxed structure and formation energy", "method": {"name": "r²SCAN", "program": "our DFT code", "known_error": "On alloys and other crystals with few anions or none in our tests, it missed measured formation enthalpies by 0.05 eV per atom and volumes by 1.5% on average. Its competing phases and elements may have used any of our builds. Put on one zero, their energies agreed within 0.13 meV per atom in nine of ten, but about one magnetic run in fifty ended in another state."}, "notes": ["A learned potential took the relaxation's first steps, and DFT finished it. No distortion of lower symmetry was looked for, except any that an order of spins or orbitals brings, so the crystal may be unstable against one.", "The values with spin–orbit coupling rest on a further run, with no atom moved. All the others leave it out. In our tests on six compounds, our DFT code and VASP differed by 0.01 eV per atom on average in the coupling's effect on the formation energy.", "The hull is built from a list of measured and predicted phases of these elements, in the same method. Most of those were relaxed by a learned potential and then loosely by DFT, which in a few left the potential's cell as it was.", "In our tests the cohesive energies of 22 transition metals missed by 0.4 eV per atom on average, and a compound carries its elements' errors in proportion.", "The states at the Fermi level are averaged over about 0.1 eV.", "The formation energy is relative to fcc Sr (ferromagnetic in r²SCAN, unlike the real metal; the moments lower that metal by about 8 meV per Sr atom), fcc Ca, fcc Pt and fcc Au.", "Our list of phases has no other structure of this formula, so none was compared."], "values": {"formation_energy_eV_per_atom": -0.879, "energy_above_hull_meV_per_atom": 20, "cohesive_energy_eV_per_atom": 4.12, "band_gap_eV": 0.0, "states_at_fermi_level_per_eV_per_atom": 0.37, "unenhanced_sommerfeld_coefficient_mJ_per_K2_per_mol_of_atoms": 0.87, "density_g_per_cm3": 8.34, "volume_Å3_per_atom": 25.87, "magnetic_order": "none", "formation_energy_with_spin_orbit_eV_per_atom": -0.846, "band_gap_with_spin_orbit_eV": 0.0, "states_at_fermi_level_with_spin_orbit_per_eV_per_atom": 0.39, "dimensions_of_bonding": 3, "is_polar": true, "nearest_neighbours_Å": {"Pt–Au": 2.83, "Sr–Pt": 3.08, "Ca–Pt": 3.12}, "neighbours": {"Sr": "3 Pt (1 at 3.08 and 2 at 3.22 Å), 4 Au at 3.15 Å and 6 Ca (2 at 3.85 and 4 at 3.91 Å)", "Ca": "4 Pt at 3.12 Å, 3 Au (2 at 3.13 and 1 at 3.21 Å) and 6 Sr (2 at 3.85 and 4 at 3.91 Å)", "Pt": "2 Au at 2.83 Å, 3 Sr (1 at 3.08 and 2 at 3.22 Å) and 4 Ca at 3.12 Å", "Au": "2 Pt at 2.83 Å (106° apart), 3 Ca (2 at 3.13 and 1 at 3.21 Å) and 4 Sr at 3.15 Å"}, "lowest_mixture_of_other_formulas": [{"formula": "SrAu", "space_group": "P2_1/m", "share_of_atoms": 0.389, "formation_energy_eV_per_atom": -0.822, "structure_is_from": "the Materials Project"}, {"formula": "Sr2Ca3Pt4", "space_group": "P2_1/c", "share_of_atoms": 0.25, "formation_energy_eV_per_atom": -0.931, "structure_is_from": "Alexandria"}, {"formula": "Ca2PtAu", "space_group": "P2_1/m", "share_of_atoms": 0.222, "formation_energy_eV_per_atom": -0.933, "structure_is_from": "Alexandria"}, {"formula": "Ca2Pt3", "space_group": "Immm", "share_of_atoms": 0.139, "formation_energy_eV_per_atom": -1.006, "structure_is_from": "Alexandria"}], "energy_above_that_mixture_meV_per_atom": 20}, "structure": {"cell": {"a": 4.51, "b": 4.126, "c": 11.123}, "sites": [["Sr", "2a", 0, 0, 0], ["Ca", "2b", 0.5, 0, 0.281], ["Pt", "2a", 0, 0, 0.7227], ["Au", "2b", 0.5, 0, 0.5695]], "relaxed_in": "r²SCAN", "before_relaxation": {"source": "a calculated one from the Alexandria database", "space_group": "Amm2", "cell": {"a": 4.556, "b": 4.141, "c": 11.196}, "sites": [["Sr", "2a", 0, 0, 0], ["Ca", "2b", 0.5, 0, 0.2804], ["Pt", "2a", 0, 0, 0.7234], ["Au", "2b", 0.5, 0, 0.568]]}}, "notes_on_the_results": {"notes": ["No lower state came from starting with parallel spins."]}, "run_times": {"relaxation_and_ground_state": ["The learned potential PET-MAD, first guess at the structure, which DFT may not use (4 atoms): 13 s on 4 vCPUs (AMD EPYC).", "Our DFT code, r²SCAN single point, 4 runs (4 atoms): from 14 s (320 k-points, light settings) to 25 s (320 k-points, spin-polarised, light settings) on 4 vCPUs (Intel Xeon), summing to 79 s.", "Our DFT code, r²SCAN relaxation (4 atoms, 420 k-points, 5 steps): 24 s on 4 vCPUs (Intel Xeon).", "Our DFT code, r²SCAN relaxation (4 atoms, 2,112 k-points, 6 steps): 51 s on 16 vCPUs (Intel Xeon).", "Our DFT code, r²SCAN single point with band energies (4 atoms, 480 k-points, bands at 351 k-points): 39 s on 4 vCPUs (Intel Xeon).", "Our DFT code, r²SCAN single point with density of states (4 atoms, 1,755 k-points): 9 s on 16 vCPUs (AMD EPYC).", "Our DFT code, r²SCAN+SOC single point with density of states (4 atoms, 1,755 k-points): 64 s on 16 vCPUs (Intel Xeon).", "Together these used 43 vCPU-minutes."]}}